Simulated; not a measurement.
{"what": "Modifying a surface, as before an etch: H replaced by Cl, on Ge(110), with one H on each top Ge atom", "coverage": "3 exchanges in the cell, which is 2.2 per nm², or 1/2 for each (1×1) cell of the unreconstructed face", "series": "The coverage changes, through 1, 3, 6, 9 and 12 in the cell.", "method": "Plane-wave PAW DFT in our DFT code, with a smooth cutoff centred on 570 eV, a Γ-centred 3×3 mesh, a dipole correction, and Gaussian smearing of 0.02 eV, extrapolated to zero. Slabs and gases were relaxed in r²SCAN+rVV10. RPBE, rev-vdW-DF2 and HSE06 are single points on the r²SCAN+rVV10 structures and lattice, and of those only rev-vdW-DF2 has dispersion. The cell keeps the untreated lattice, so a modified layer can be strained. Energies have no zero-point, thermal or spin–orbit terms, and none is a barrier. Each slab's energy had a search for lower electronic states, spin-polarised ones included (a lighter one in HSE06). Each gas is the lowest of a few shapes, in each functional's own lowest spin, which needn't be the measured ground state.", "starting_surface": "Ge₆₀H₂₄, over 135.8 Å². The slab was cut from the bulk crystal, with 5 atomic layers and an H-capped back. The lowest layer and its H are held.", "search": "Basin hopping with short anneals, on the learned potentials PET-MAD-XS and PET-MAD-S (1.6), which have no spin, tried 6,836 structures, with the added atoms on the surface, in its bonds and beneath it. The lowest structures on like materials and with other added elements were also tried here, first on a learned potential. The surface's own atoms could move, but none was added or lost beyond the exchange, which fixes only the net composition. A structure didn't count if a molecule had come off (but for a hydride that hydrogen bonds hold), if two like added atoms had bonded, if one lay among the held atoms, or if it stood over 6 Å above the starting top. DFT calculated 16 of them and relaxed 7, with PET-MAD-S choosing the optimiser's steps. The lowest in this cell needn't be the real surface's form, nor one that it can reach.", "known_errors": "This kind's check against measurements passed for structures, and missed for energies and levels. In r²SCAN+rVV10, 25 bond lengths of adatoms on metals, Si and Ge were off by a mean 1.3% (0.03 Å), and the commonest site was right in all 30 layers, though for I on Ni(100) the lowest structure was a rebuilt one, and not the measured overlayer. It overbound H, O, Cl and I on metals by a mean 12% of the bond to the free atom (0.41 eV in 14 cases, against a mark of 8%), and by 28% in the four with a halogen. On those 14, rev-vdW-DF2 erred by 12% and RPBE by 5%. They take the lowest calculated coverage, which can be below the measured one. In r²SCAN+rVV10, eight changes of a work function, ionisation energy or electron affinity were off by a mean 38% (0.51 eV, against a mark of 25%), and 11 of 12 measured signs were right. The largest error was 87% (2.6 eV), for O on diamond, where the search found a rebuilt layer that the real surface needn't have. No binding energy was checked on a semiconductor. Against nine measured enthalpies of reactions among main-group gases, the bare electronic energies were off by a mean 2% (0.16 eV) in r²SCAN+rVV10, 8% in RPBE, 5% in rev-vdW-DF2 and 2% in HSE06. Against four of tungsten's fluorides, which also lack spin–orbit coupling, r²SCAN+rVV10 overbound by a mean 7% (0.9 eV). Removal energies haven't been checked against measurements, and aren't etch rates. They can jump by several eV between coverages, with how well the hole heals. Of about 1,600 whose remaining atoms another calculation also reached, a fifth were over 10% lower with the rest in its lowest known form. RPBE's removal energies can be far below the others'. In one test each on Si, TiN and HfO₂, relaxing the slabs in RPBE at its own volume raised them by 1, 5 and 19% (up to 0.65 eV), which closed under a fifth of that difference. A second search, twice as hard and from another seed, ended over 0.05 eV a cell above or below the first in 3 of 78 plain overlayers, and in 33 of 76 rebuilt layers. Those 33 differed by a median 3% of the mean reaction energy (0.04 eV), and four by over 10%. On the same structures and one k-point, VASP differed from our DFT code by a mean 0.7% in both 173 reaction energies (0.01 eV) and 100 removal energies (0.03 eV).", "lowest_structure_in_r²SCAN+rVV10": "The added atoms lie on the surface, and break none of its back bonds.", "reaction_energies_eV (negative is downhill)": [{"reaction": "H(surface) + HCl(g) → Cl(surface) + H₂(g)", "mean_from_the_starting_surface": {"r²SCAN+rVV10": -0.73, "RPBE": -0.47, "rev-vdW-DF2": -0.75, "HSE06": -0.5}, "methods_on_its_sign": "they agree", "mean_from_1_to_3_in_the_cell": {"r²SCAN+rVV10": -0.72, "RPBE": -0.45, "rev-vdW-DF2": -0.73, "HSE06": -0.49}}, {"reaction": "H(surface) + 1/2 Cl₂(g) → Cl(surface) + 1/2 H₂(g)", "mean_from_the_starting_surface": {"r²SCAN+rVV10": -1.69, "RPBE": -1.38, "rev-vdW-DF2": -1.61, "HSE06": -1.48}, "methods_on_its_sign": "they agree"}], "taking_off_an_atom": {"about": "The energy to take one atom of the surface into the gas, alone or with ligands from within 5 Å. PET-MAD-S ranked up to 12 unlike atoms that have enough within that reach, mostly with only their own and the nearest others, and DFT relaxed what the easiest of those left behind. That had no further search, so each value is an upper bound on its reaction's energy in this cell. A lone atom was taken from a modified site. Bonds and moves are net changes, since a like atom can drop into the hole. Only these products were tried.", "from_this_surface": [{"leaves_as": "GeCl(g)", "its_unpaired_electrons_in_r²SCAN+rVV10": 1, "energy_eV": {"r²SCAN+rVV10": 4.54, "RPBE": 3.06, "rev-vdW-DF2": 3.85, "HSE06": 4.11}, "methods_on_the_sign": "they agree", "bonds_cut": {"Ge–Ge": 3, "Ge–H": 1, "Ge–Cl": 1}, "net_bonds_gained_by_the_rest": {"Ge–Ge": 1, "Ge–H": 1}, "its_ligands": "It had none of its 1 ligand, and took 1 from other atoms.", "atoms_tried": 8, "largest_move_of_the_rest_Å": 2.07}, {"leaves_as": "GeCl₂(g)", "its_unpaired_electrons_in_r²SCAN+rVV10": 0, "energy_eV": {"r²SCAN+rVV10": 4.1, "RPBE": 2.22, "rev-vdW-DF2": 3.1, "HSE06": 3.58}, "methods_on_the_sign": "they agree", "bonds_cut": {"Ge–Ge": 3, "Ge–H": 1, "Ge–Cl": 2}, "net_bonds_gained_by_the_rest": {"Ge–Ge": 1, "Ge–H": 1}, "its_ligands": "It had none of its 2 ligands, and took 2 from other atoms.", "atoms_tried": 4, "largest_move_of_the_rest_Å": 2.08, "doubts": ["Some of these results are doubtful; see the notes after them."], "notes_on_the_results": {"doubts": ["It has little or no gap in r²SCAN+rVV10, and the mesh was chosen for a slab with one."]}}], "from_the_starting_surface": [{"leaves_as": "GeH(g)", "its_unpaired_electrons_in_r²SCAN+rVV10": 1, "energy_eV": {"r²SCAN+rVV10": 5.27, "RPBE": 4.0, "rev-vdW-DF2": 4.51, "HSE06": 5.09}, "methods_on_the_sign": "they agree", "bonds_cut": {"Ge–Ge": 3}, "net_bonds_gained_by_the_rest": {"Ge–Ge": 2}, "its_ligands": "It had 1 of its 1 ligand already.", "atoms_tried": 2, "largest_move_of_the_rest_Å": 1.29, "doubts": ["Some of these results are doubtful; see the notes after them."], "notes_on_the_results": {"doubts": ["It has little or no gap in r²SCAN+rVV10, and the mesh was chosen for a slab with one."]}}]}, "the_modified_layer": {"about": "All in r²SCAN+rVV10, as means over each group. For the surface's own atoms, two numbers are the values before and after the modification. Bonds are judged by distance. A back bond joins two of the starting surface's atoms, other than H and terminal groups, and counts as broken once it's 25% longer or another atom has gone into it. ICOHP (more negative for a stronger covalent bond, and not a bond energy) and the bond order ICOBI come from our DFT code's own, still provisional projection, and compare only between bonds of the same elements. Bader's charges are left out where their basins are in doubt. Löwdin's depend on the projection, and show only trends.", "added_atoms": [{"atoms": "3 Cl, bonded to 1 Ge", "height_over_those_Å": 1.8, "Bader_charge_e": -0.57, "Löwdin_charge_e": -0.27, "Cl–Ge": {"length_Å": 2.199, "ICOHP_eV": -5.83, "ICOBI": 0.83}}], "lowest_and_highest_added_atom_over_the_starting_top_Å": [0.46, 0.47], "mean_distance_to_the_nearest_like_added_atom_Å": {"Cl": 5.87}, "the_surface's_atoms": [{"atoms": "3 Ge, bonded to 1 Cl of the added atoms", "rise_Å": -0.07, "Bader_charge_e": [0.31, 0.45], "change_of_Löwdin_charge_e": 0.22, "back_bonds_an_atom": {"before": 3.0, "kept": 3.0}, "kept_back_bonds": {"to": "Ge", "length_Å": [2.433, 2.435], "ICOHP_eV": [-5.32, -5.32], "ICOBI": [0.921, 0.888]}}], "broken_back_bonds_in_the_cell": 0}, "levels_eV": {"about": "The edges are the highest filled and lowest empty levels on the mesh, from the vacuum over the top face. The whole slab's are often states of its untreated back, so the upper half's take only levels with a third or more of their weight above about the starting slab's middle, and can jump by 1 eV or more as a level crosses that share. They are a thin slab's, which may be surface states, and aren't the bulk's ionisation energy or electron affinity.", "edges": {"r²SCAN+rVV10": {"before": {"whole_slab": [-4.43, -3.41], "upper_half": [-4.43, -3.41]}, "after": {"whole_slab": [-5.11, -4.06], "upper_half": [-5.11, -4.06]}}, "HSE06": {"before": {"whole_slab": [-4.59, -3.19], "upper_half": [-4.59, -3.19]}, "after": {"whole_slab": [-5.29, -3.86], "upper_half": [-5.29, -3.86]}}}, "rise_of_the_vacuum_level_over_the_held_atoms'_potential": {"r²SCAN+rVV10": 0.67, "RPBE": 0.64, "rev-vdW-DF2": 0.65, "HSE06": 0.7}}, "other_structures": {"others_that_r²SCAN+rVV10_relaxed_to_within_0.01_to_0.2_eV_a_cell": 4, "some_with_other_sites_or_bonds (which needn't be the next lowest)": [{"r²SCAN+rVV10_energy_above_this_one_eV_a_cell": 0.99, "added_atoms": "3 Cl bonded to 1 Ge. Broken bonds of the surface's own: 1. New ones: 1."}]}, "structure": {"about": "Relaxed in r²SCAN+rVV10, in Cartesian Å, and without its 48 deepest atoms.", "cell": [[12.0, 0.0, 0.0], [0.0, 11.313, 0.0], [0.0, 0.0, 30.0]], "added": ["Cl 8.00 4.01 12.92", "Cl 2.00 0.26 12.91", "Cl 8.00 9.67 12.91"], "others": ["H 10.06 0.55 12.47", "H 5.94 0.55 12.47", "H 4.04 9.37 12.45", "H 11.96 9.36 12.45", "H 5.97 6.18 12.44", "H 10.03 6.18 12.44", "H 2.00 6.19 12.44", "H 0.01 3.74 12.43", "H 3.99 3.74 12.43", "Ge 10.04 1.41 11.20", "Ge 5.96 1.41 11.20", "Ge 2.00 7.10 11.20", "Ge 4.00 8.48 11.20", "Ge 12.00 8.48 11.20", "Ge 5.97 7.06 11.19", "Ge 10.04 7.06 11.19", "Ge 11.98 2.86 11.18", "Ge 4.02 2.86 11.17", "Ge 8.00 2.74 11.12", "Ge 8.00 8.39 11.12", "Ge 2.00 1.51 11.10", "Ge 4.00 9.89 9.22", "Ge 0.00 9.89 9.22", "Ge 5.99 11.31 9.22", "Ge 10.01 11.31 9.22", "Ge 2.00 5.68 9.22", "Ge 6.00 5.65 9.20", "Ge 10.00 5.65 9.20", "Ge 8.00 9.91 9.20", "Ge 8.00 4.24 9.20", "Ge 2.00 11.31 9.19", "Ge 0.01 4.26 9.19", "Ge 3.99 4.26 9.19"]}, "run_times": ["r²SCAN+rVV10 relaxation of the starting surface in our DFT code, with other functionals' single points (84 atoms): 1,181 s on 16 vCPUs (AMD EPYC).", "r²SCAN+rVV10 relaxations of a gas in our DFT code, with other functionals' single points, 6 runs (2 to 3 atoms): 29 to 582 s each on 8 vCPUs (AMD EPYC).", "relaxations with the treatment undone, on the learned potential PET-MAD-S (1.6): 107 s on 16 vCPUs (AMD EPYC 9755).", "r²SCAN+rVV10 relaxations of the surfaces that products leave behind, in our DFT code, with other functionals' single points, 3 runs (81 to 82 atoms): 1,580 to 9,281 s each on 16 vCPUs (AMD EPYC, AMD EPYC 9755, Intel Xeon).", "HSE06 single points in our DFT code, from r²SCAN+rVV10's states, 3 runs (82 to 84 atoms): 68 to 163 s each on one H100.", "a look for atoms to remove, on the learned potential PET-MAD-S (1.6): 17 s on 16 vCPUs (Intel Xeon).", "basin hopping on the learned potentials PET-MAD-XS and PET-MAD-S (1.6), 2 runs (84 atoms): 705 to 923 s each on 16 vCPUs (AMD EPYC, Intel Xeon).", "r²SCAN+rVV10 relaxations of a coverage's candidates in our DFT code, with other functionals' single points (84 atoms): 2,091 s on 16 vCPUs (AMD EPYC).", "relaxations with a learned potential, and not DFT, 4 runs (84 atoms): 1 s each on one shared H100."]}